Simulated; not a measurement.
{"formula": "Ba4Ge3S9Cl2", "space_group": "P6_3", "property": "relaxed structure and ground state", "method": {"name": "HSEsol", "program": "dft", "in_general": "The crystal is relaxed with density functional theory in a plane-wave PAW code, using HSEsol, a hybrid of PBEsol with a quarter of exact exchange at short range, with spin. DFT starts from a learned potential's guess (PET-MAD or PET-OMat) where that lies near the starting structure, and from the starting structure too where the guess goes far. A few collinear magnetic orders are tried wherever a moment survives, and the relaxation keeps the starting symmetry unless such an order lowers it. All this is at 0 K, for perfectly ordered crystals, without zero-point energy, spin–orbit coupling, a Hubbard U or long-range dispersion forces. Here r²SCAN relaxes each crystal first and searches its magnetic orders. HSEsol then relaxes it again on a coarser k-mesh, and its energy is corrected to the usual mesh by the change that r²SCAN shows between the two. In HSE06, where we tested it, that leaves an error of about 2 meV per atom in an insulator, and up to 20 in a metal. Where both functionals give a crystal no moments and a gap of over 0.15 eV, and r²SCAN shows that the coarser mesh displaces its structure, that is corrected in the same way.", "caveats": ["HSEsol keeps HSE06's screening length, which HSE06's authors chose partly by its agreement with 13 solids' measured band gaps, and this crystal may have been among them."]}, "values": {"volume_Å3_per_atom": 27.53, "density_g_per_cm3": 3.78, "formation_energy_eV_per_atom": -1.554, "band_gap_eV": 3.79, "least_direct_gap_eV": 3.84, "magnetic_order": "none"}, "structure": {"cell": {"a": 9.761, "c": 12.012}, "sites": [["Ba", "2b", "1/3", "2/3", 0], ["Ba", "6c", 0.0769, 0.3292, 0.6828], ["Ge", "6c", 0.1148, 0.4479, 0.3491], ["S", "6c", 0.0703, 0.7483, 0.9387], ["S", "6c", 0.0834, 0.423, 0.1708], ["S", "6c", 0.1164, 0.6662, 0.4114], ["Cl", "2a", 0, 0, 0.2177], ["Cl", "2b", "1/3", "2/3", 0.7412]], "relaxed_in": "HSEsol", "starting_structure": "a measured one from the Crystallography Open Database", "before_relaxation": {"space_group": "P6_3", "cell": {"a": 9.82, "c": 12.054}, "sites": [["Ba", "2b", "1/3", "2/3", 0], ["Ba", "6c", 0.0785, 0.329, 0.6831], ["Ge", "6c", 0.1159, 0.4481, 0.3511], ["S", "6c", 0.0699, 0.7499, 0.9385], ["S", "6c", 0.0866, 0.4256, 0.173], ["S", "6c", 0.1166, 0.6652, 0.4149], ["Cl", "2a", 0, 0, 0.2071], ["Cl", "2b", "1/3", "2/3", 0.7396]]}}, "measured": ["Measured at an unlisted temperature: a = 9.820 Å and c = 12.054 Å (Liu et al., Dalton Transactions, 2017; COD 7041862). The relaxed volume is 1.5% smaller. In the measured cell, the relaxed fractional coordinates put every atom within 0.14 Å of its measured place."], "notes_on_the_results": {"notes": ["Relaxed Ba₄Ge₃S₉Cl₂: space group P6_3, 36 atoms in the primitive cell, 27.53 Å³ per atom, 3.78 g/cm³", "Neighbours: Ba1 has 1 Cl at 3.11 Å and 6 S (3 at 3.13 and 3 at 3.16 Å) [3 more S at 4.09 Å]. Ba2 has 2 Cl at 2.94 and 3.06 Å and 7 S at 3.19 to 3.92 Å [1 more S at 4.51 Å]. Ge has 4 S (1 at 2.15, 1 at 2.16 and 2 at 2.25 Å) [GeS₄ tetrahedron, angles 102 to 114°]. S1 has 1 Ge at 2.15 Å and 3 Ba (1 at 3.13, 1 at 3.19 and 1 at 3.53 Å). S2 has 1 Ge at 2.16 Å and 4 Ba at 3.16 to 3.54 Å. S3 has 2 Ge at 2.25 Å (110° apart) and 2 Ba at 3.34 and 3.92 Å. Cl1 has 3 Ba at 2.94 Å. Cl2 has 4 Ba (3 at 3.06 and 1 at 3.11 Å). The shortest Ge–Ge distance is 3.70 Å.", "Formation energy: −1.554 eV per atom, from bcc Ba (space group Im-3m), Ge (space group Fd-3m), orthorhombic S₈ (space group Fddd) and Cl₂ molecules.", "Magnetism: no moments.", "r²SCAN had relaxed the crystal to 28.63 Å³ per atom.", "Band gap (HSEsol): 3.79 eV, indirect, from M to Γ. The least direct gap is 3.84 eV, at Γ. On this structure r²SCAN's gap is 3.18 eV, and its least direct gap is 3.23 eV."]}, "run_times": {"this_calculation": ["The learned potential PET-MAD, first guess at the structure, which DFT may not use (36 atoms): 14 s on 4 vCPUs (AMD EPYC).", "r²SCAN single point, 3 runs (36 atoms): from 18 s (18 k-points, spin-polarised) to 19 s (48 k-points) on 16 vCPUs, summing to 56 s.", "r²SCAN single point (36 atoms, 2×2×2 k-mesh): 12 s on 4 vCPUs (AMD EPYC).", "r²SCAN relaxation (36 atoms, 18 k-points, 7 steps): 22 s on 16 vCPUs (AMD EPYC).", "HSEsol relaxation (36 atoms, 2×2×2 k-mesh, 6 steps): 6.7 min on 32 vCPUs (AMD EPYC).", "r²SCAN single point with band energies, 2 runs (36 atoms, 18 k-points): 23 s (bands at 24 k-points) and 31 s (bands at 36 k-points) on 16 vCPUs (AMD EPYC).", "HSEsol single point with band energies (36 atoms, 2×2×2 k-mesh, bands at 1 k-point): 85 s on 32 vCPUs (AMD EPYC).", "Together these used 4.9 vCPU-hours."]}}